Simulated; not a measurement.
{"formula": "Ac2Sc2Ge2C", "space_group": "I4/mmm", "property": "orbital make-up of the electronic states", "method": {"name": "r²SCAN, with Löwdin's projections of the states", "program": "our DFT code", "known_error": "In our tests on 61 crystals, our DFT code and VASP agreed within 0.05 eV on a centre and 1 point on a share nine times in ten, but another choice of orbitals often changes a share by 10 to 60% of itself, and typically moves a centre by 0.1 eV, or by 0.3 for an early metal's d and 0.7 for a metal's p."}, "notes": ["Our DFT code projects the states on free atoms' orbitals, made orthogonal by Löwdin's method, and our own script averages over energy, so counts and shares are approximate.", "A shell's centre is the mean energy of the middle 80% of its filled states, over all its element's atoms, and its marks are the means around their 10% and 90% points. Its count includes its share of the bonds, so a formally empty shell has one too.", "Energies are from the Fermi level, and states are counted down to −12 eV, or −17 for Ac 6d, Sc 3d, Ge 4s, Ge 4p and C 2p. A shell may have gaps between its marks, so its centre is a mean and needn't be a level. Weight in a distant band can pull a mark far out, and the centre too.", "Densities of states are of both spins, and are converged to about 5%, except beside narrow peaks and in dips. Those at the Fermi level are averaged over about 0.1 eV, so beside a steep edge they take in its tail.", "The rest of the states lies in shells that aren't named, such as most elements' outer s, or in no orbital, as between the atoms. Most metals' empty p shells aren't projected on, so their neighbours' counts and shares take in part of that weight.", "The d shells of Ac and Sc are wide enough to take in part of the neighbours' states, so their weight in the filled states and at the Fermi level can be too high.", "The f shell of Ac is empty in the free atom, so its count is mixed in from other states, and its weight in the filled states and at the Fermi level depends much on the projection.", "The values leave out spin–orbit coupling."], "values": {"filled_shells": {"Ac 6d": {"electrons_per_atom": 2.1, "centre_eV": null, "lower_mark_eV": null, "upper_mark_eV": -0.9}, "Ac 5f": {"electrons_per_atom": 0.4, "centre_eV": -2.82, "lower_mark_eV": -8.3, "upper_mark_eV": -0.9}, "Sc 3d": {"electrons_per_atom": 1.7, "centre_eV": null, "lower_mark_eV": null, "upper_mark_eV": -1.0}, "Ge 4s": {"electrons_per_atom": 1.4, "centre_eV": -8.06, "lower_mark_eV": -8.5, "upper_mark_eV": -7.0}, "Ge 4p": {"electrons_per_atom": 3.2, "centre_eV": -1.87, "lower_mark_eV": -4.0, "upper_mark_eV": -1.0}, "C 2p": {"electrons_per_atom": 3.4, "centre_eV": -2.25, "lower_mark_eV": -3.7, "upper_mark_eV": -1.3}}, "states_at_the_fermi_level_per_eV_per_atom": 0.072, "mean_states_per_eV_per_atom_in_ranges_from_the_fermi_level": {"−1.5 to 0 eV": 0.56, "−0.3 to 0 eV": 0.06, "0 to 0.3 eV": 0.34, "0 to 1.5 eV": 0.63}, "shares_at_the_fermi_level_percent": {"Ac 6d": 48, "Sc 3d": 26, "Ge 4p": 11, "Ac 5f": 6, "C 2p": 6, "Ge 4s": 1, "the rest": 3}, "states_at_the_fermi_level_per_eV_per_atom_of_its_element": {"Ac 6d": 0.12, "Ac 5f": 0.016, "Sc 3d": 0.065, "Ge 4s": 0.001, "Ge 4p": 0.029, "C 2p": 0.029}}, "structure": {"cell": {"a": 4.55, "c": 16.662}, "sites": [["Ac", "4e", 0, 0, 0.1634], ["Sc", "4c", 0, 0.5, 0], ["Ge", "4e", 0, 0, 0.3805], ["C", "2a", 0, 0, 0]], "relaxed_in": "r²SCAN", "starting_structure": "a calculated one from the Alexandria database"}, "ground_state": {"method": "r²SCAN", "program": "our DFT code", "energy_above_hull_meV_per_atom": 0, "magnetic_order": "none"}, "notes_on_the_results": {"notes": ["Part of Ac 6d lies far down, among the s bands, which pull its lower mark down to −8.5 eV, and can pull its centre too, which comes out at −2.69 eV, so neither is given as a value.", "Part of Sc 3d lies far down, among the s bands, which pull its lower mark down to −7.2 eV, and can pull its centre too, which comes out at −2.24 eV, so neither is given as a value.", "Within 1.5 eV of the Fermi level the density of states, per eV and atom and averaged over about 0.1 eV, is highest (1.62) at the lower end of that range. Within 1.5 eV of the Fermi level it is lowest (0.050) at −0.10 eV."]}, "run_times": {"this_property": ["Our DFT code, r²SCAN single point with density of states (7 atoms, 8×8×8 k-mesh, 15×15×15 k-mesh for the density of states): 86 s on 16 vCPUs (Intel Xeon)."]}}